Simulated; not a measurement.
{"formula": "Cr2NbV3(PO4)6", "space_group": "P1", "property": "Bader charges", "method": {"name": "r²SCAN+U (U = 1 eV on Cr and 1 eV on V), with Bader's analysis of the density", "program": "our DFT code", "known_error": "In our tests on over 100 crystals, our DFT code's and VASP's mean charges of an element differed by 0.01 e in the median, and by about 0.3 e at most, in perchlorates, where our DFT code's match a calculation with all the electrons."}, "notes": ["Sites are numbered by element in the order of the structure's list, and are given only where an element's atoms differ by 0.05 e or more.", "A Bader charge is not an oxidation state: in a salt it's usually smaller, and in an alloy it also counts how the atoms share the space.", "Our own script averages the atoms' charges, and gives any maximum of the density on a bond between two like atoms of a non-metal or metalloid to those atoms.", "The remaining notes are on the crystal's structure and ground state.", "In our tests on oxides, the gap in r²SCAN with a U missed measured ones by 0.5 eV on average, and was about as often too wide as too narrow.", "r²SCAN+U can choose the wrong magnetic order, or give one to a crystal that really has none.", "With a U, an order of the d orbitals can distort a crystal far more than it really does."], "caution": "The crystal's structure or ground state is in some doubt; see the notes after the results.", "structure": {"cell": {"a": 8.475, "b": 8.477, "c": 8.625, "alpha": 91.89, "beta": 117.88, "gamma": 119.31}, "sites": [["Cr", "1a", 0, 0, 0], ["Cr", "1a", 0.0117, 0.5063, 0.5114], ["Nb", "1a", 0.3009, 0.8607, 0.1553], ["V", "1a", 0.2927, 0.3594, 0.6501], ["V", "1a", 0.7274, 0.1488, 0.871], ["V", "1a", 0.7336, 0.6496, 0.3702], ["P", "1a", 0.2219, 0.964, 0.7596], ["P", "1a", 0.2283, 0.4483, 0.9746], ["P", "1a", 0.5038, 0.7491, 0.5513], ["P", "1a", 0.5309, 0.2648, 0.4825], ["P", "1a", 0.7964, 0.5485, 0.0442], ["P", "1a", 0.8139, 0.0488, 0.2625], ["O", "1a", 0.0413, 0.2532, 0.9497], ["O", "1a", 0.0522, 0.7669, 0.6012], ["O", "1a", 0.1822, 0.9443, 0.9233], ["O", "1a", 0.1927, 0.1178, 0.6994], ["O", "1a", 0.2002, 0.4452, 0.786], ["O", "1a", 0.205, 0.6138, 0.0215], ["O", "1a", 0.3159, 0.5901, 0.5594], ["O", "1a", 0.3664, 0.0971, 0.2892], ["O", "1a", 0.392, 0.3174, 0.501], ["O", "1a", 0.3924, 0.8116, 0.3872], ["O", "1a", 0.4397, 0.4929, 0.1327], ["O", "1a", 0.4456, 0.01, 0.8357], ["O", "1a", 0.5797, 0.9933, 0.189], ["O", "1a", 0.5905, 0.5138, 0.885], ["O", "1a", 0.6251, 0.688, 0.5131], ["O", "1a", 0.6388, 0.2021, 0.6346], ["O", "1a", 0.6697, 0.9145, 0.7368], ["O", "1a", 0.7068, 0.4227, 0.459], ["O", "1a", 0.8294, 0.571, 0.2362], ["O", "1a", 0.8347, 0.8951, 0.3305], ["O", "1a", 0.8394, 0.3999, 0.0146], ["O", "1a", 0.8449, 0.0601, 0.1002], ["O", "1a", 0.9701, 0.2442, 0.4197], ["O", "1a", 0.9872, 0.7545, 0.0717]], "relaxed_in": "r²SCAN+U (U = 1 eV on Cr and 1 eV on V)", "starting_structure": "a calculated one from the Materials Project"}, "values": {"mean_charges_e": {"Cr": 1.59, "Nb": 2.97, "V": 2.08, "P": 3.9, "O": -1.49}, "charges_of_unlike_sites_e": {"O1": -1.51, "O2": -1.52, "O3": -1.48, "O4": -1.51, "O5": -1.51, "O6": -1.39, "O7": -1.51, "O8": -1.44, "O9": -1.5, "O10": -1.4, "O11": -1.52, "O12": -1.51, "O13": -1.4, "O14": -1.53, "O15": -1.5, "O16": -1.52, "O17": -1.51, "O18": -1.5, "O19": -1.5, "O20": -1.5, "O21": -1.5, "O22": -1.52, "O23": -1.52, "O24": -1.46}, "mean_basin_volumes_Å3": {"Cr": 12.2, "Nb": 9.0, "V": 7.9, "P": 2.8, "O": 15.4}}, "ground_state": {"method": "r²SCAN+U", "program": "our DFT code", "energy_above_hull_meV_per_atom": 43, "magnetic_order": "ferrimagnetic", "kind_of_order_is_decided_in_this_method": false}, "notes_on_the_results": {"notes": ["The remaining notes are on the crystal's structure and ground state.", "The crystal's relaxation began in space group R3 with 36 atoms in the primitive cell, and didn't keep that symmetry.", "The magnetic order is undecided, since the lowest states are too close to rank with confidence."]}, "run_times": {"this_property": ["Our DFT code, r²SCAN+U single point with Bader charges (36 atoms, 120 k-points, spin-polarised): 3.6 min on 16 vCPUs (AMD EPYC)."]}}